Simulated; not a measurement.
{"formula": "YAg3Al", "space_group": "P2_1/m", "property": "optical response and colour of a metal", "method": {"name": "r²SCAN", "program": "dft", "known_error": "In our tests on 21 metals, its reflectance near 633 nm missed the measured one by 4 percentage points in the median, but by 19 to 28 in copper, TiN and AuAl₂, and in an earlier test by 38 in VN."}, "notes": ["The spectrum is that of independent particles, without local fields or spin–orbit coupling. The free electrons' damping isn't calculated, but taken as 0.1 eV. The transitions between bands are smeared by 0.1 eV, and their lifetimes, which would smooth peaks and dips, are left out.", "A reflectance is a flat surface's at normal incidence, and the colour is that of its mirror reflection in daylight. They and ε are means over polarisations. The film is free-standing and has that mean ε, and the sunlight is AM1.5G. The sphere is far smaller than the wavelength, and a value for a range is a mean over photon energy.", "r²SCAN puts the filled d bands of Ag too high, so any transitions from them begin too low, in a true metal by some tenths of an eV.", "The lowest plasmon is taken as the first energy at which ε₁ rises through zero with an ε₂ under 2, or under 5 if that zero is sharp. The strongest peak of energy loss can lie far higher. Over 8 eV ε₁ often grazes zero, so the plasmon can be many eV wide, and another zero could have counted. Its energy hasn't been tested against measurement."], "structure": {"cell": {"a": 6.236, "b": 4.567, "c": 7.221, "beta": 107.89}, "sites": [["Y", "2e", 0.1861, 0.25, 0.2008], ["Ag", "2e", 0.1371, 0.25, 0.7598], ["Ag", "2e", 0.4987, 0.25, 0.6219], ["Ag", "2e", 0.6407, 0.25, 0.0375], ["Al", "2e", 0.8013, 0.25, 0.4349]], "relaxed_in": "r²SCAN", "starting_structure": "a calculated one from the Alexandria database"}, "values": {"unscreened_plasma_energy_of_free_electrons_eV": 4.05, "least_unscreened_plasma_energy_over_polarisations_eV": 3.1, "polarisation_of_plasmon_and_onset": "in the direction in which the crystal conducts best", "lowest_plasmon_eV": 11.29, "interband_onset_eV": null, "reflectance_percent": {"450 nm": 52, "550 nm": 61, "633 nm": 67, "650 nm": 68}, "permittivity_at_633_nm": {"ε1": -11, "ε2": 15}, "interband_ε2": {"0.5 eV": 75, "0.75 eV": 72, "1 eV": 46, "1.25 eV": 33, "1.5 eV": 25, "2 eV": 14, "3 eV": 9.9, "5 eV": 5.9}, "plasmonic_quality_−ε1/ε2_at_633_nm": 0.75, "colour_CIELAB": {"L*": 82, "a*": 2, "b*": 9, "C*": 9}, "sunlight_absorbed_by_an_opaque_piece_percent": 34, "daylight_through_a_10_nm_film_percent": 32, "width_of_hyperbolic_range_eV": 0.0, "absorption_of_a_small_sphere_in_water_um2_per_um3": {"400 to 700 nm": 23, "700 to 1350 nm": 4.3}, "mean_interband_ε2_from_800_to_2500_nm": 49}, "ground_state": {"method": "r²SCAN", "program": "dft", "energy_above_hull_meV_per_atom": 78, "magnetic_order": "none"}, "notes_on_the_results": {"notes": ["The free electrons' plasma energy is 4.05 eV (4.7 along b, 4.2 at 22° from a and 3.1 at 40° from c). The plasmon is given for light polarised in the direction in which the crystal conducts best. With the transitions between bands, the lowest plasmon lies at 11.29 eV, where that polarisation's ε₁ rises through zero and ε₂, with the free electrons' part, is 1.2.", "For light polarised in the direction in which the crystal conducts best, the ε₂ of the transitions between bands is already over 1 at 0.3 eV, the lowest energy that is looked at, so no onset is given. A clear window, in which it stays under 1 just above the plasmon, is looked for only where the plasmon lies under 5 eV.", "At 633 nm, depending on the polarisation, the reflectance runs from 65 to 70%, a contrast of 5 points.", "The absorption of a small sphere of it in water has no strong, clear peak between 0.5 and 5 eV, but rises to 80 μm² per μm³ by 5 eV. The sphere's plasmon needs ε₁ near −3.5 and a small ε₂.", "From 0.36 eV to 0.80 eV, ε₁ is negative for one polarisation and positive for another. But to count as hyperbolic it has to be larger in size than ε₂ in both, and no such range is 0.05 eV wide. Within that stretch it comes nearest at 0.58 eV, where ε is −34 + 72i along b and 20 + 78i at 33° from c."]}, "run_times": {"this_property": ["r²SCAN single point with independent-particle optics (10 atoms, 288 k-points, 144-point k-mesh for the optics, 140 bands, k·p interpolation between the k-points): 2.8 min on 4 vCPUs (Intel Xeon)."]}}